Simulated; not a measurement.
{"formula": "Sc4CoNi", "space_group": "C2/c", "property": "relaxed structure and formation energy", "method": {"name": "r²SCAN", "program": "dft", "known_error": "On magnetic metals in our tests, it missed measured formation enthalpies by 0.08 eV per atom and volumes by 2% on average. Its competing phases and elements may have used any of our builds. Put on one zero, their energies agreed within 0.13 meV per atom in nine of ten, but about one magnetic run in fifty ended in another state."}, "notes": ["A learned potential took the relaxation's first steps, and DFT finished it. No distortion of lower symmetry was looked for, except any that an order of spins or orbitals brings, so the crystal may be unstable against one.", "The hull is built from a list of measured and predicted phases of these elements, in the same method. Most of those were relaxed by a learned potential and then loosely by DFT, which in a few left the potential's cell as it was.", "In our tests the cohesive energies of 22 transition metals missed by 0.4 eV per atom on average, and a compound carries its elements' errors in proportion.", "The states at the Fermi level are averaged over about 0.1 eV.", "A label such as Sc1 counts that element's sites, in the structure's order.", "The formation energy is relative to hcp Sc (ferromagnetic in r²SCAN, unlike the real metal; the moments lower that metal by about 40 meV per Sc atom), ferromagnetic fcc Co (lower in r²SCAN than its usual form) and ferromagnetic fcc Ni.", "Our list of phases has no other structure of this formula, so none was compared.", "r²SCAN puts the magnetic metals Cr, Fe and Co too low in energy beside many of their compounds, so one that has been made can seem unstable, most of all where that element is among its competing phases. In our tests, the formation energies of CoSb, Co₂P, Zr₂Co, HfCo₂, FeGe, FeSi and Cr₃Si lay about 0.1 to 0.2 eV per atom above measured ones, but those of Pt's alloys with Cr or Fe (CrPt₃, FePt, FePt₃ and Fe₃Pt) lay about as far below.", "r²SCAN can give a metal moments that are too large, or that the real one lacks, and can choose the wrong order."], "caution": "Some of these results are doubtful; see the notes after them.", "structure": {"cell": {"a": 8.113, "b": 12.029, "c": 5.646, "beta": 122.91}, "sites": [["Sc", "8f", 0.1284, 0.1761, 0.1001], ["Sc", "8f", 0.1992, 0.4355, 0.273], ["Co", "4e", 0, 0.9998, 0.25], ["Ni", "4e", 0, 0.6366, 0.25]], "relaxed_in": "r²SCAN", "before_relaxation": {"source": "a calculated one from the Alexandria database", "space_group": "C2/c", "cell": {"a": 8.148, "b": 12.073, "c": 5.646, "beta": 122.98}, "sites": [["Sc", "8f", 0.1274, 0.179, 0.0997], ["Sc", "8f", 0.2021, 0.4368, 0.2804], ["Co", "4e", 0, 0.9986, 0.25], ["Ni", "4e", 0, 0.6359, 0.25]]}}, "values": {"formation_energy_eV_per_atom": -0.204, "energy_above_hull_meV_per_atom": 67, "cohesive_energy_eV_per_atom": 4.45, "band_gap_eV": 0.0, "states_at_fermi_level_per_eV_per_atom": 0.76, "unenhanced_sommerfeld_coefficient_mJ_per_K2_per_mol_of_atoms": 1.78, "density_g_per_cm3": 4.27, "volume_Å3_per_atom": 19.27, "magnetic_order": "antiferromagnetic", "kind_of_order_is_decided_in_this_method": true, "net_moment_μB_per_formula_unit": 0.0, "dimensions_of_bonding": 3, "is_polar": false, "nearest_neighbours_Å": {"Sc–Co": 2.58, "Sc–Ni": 2.63}, "neighbours": {"Sc1": "2 Co at 2.69 Å, 2 Ni at 2.69 and 2.80 Å and 8 Sc at 3.12 to 3.38 Å", "Sc2": "2 Co at 2.58 and 2.63 Å, 2 Ni at 2.63 and 2.87 Å and 9 Sc at 3.10 to 3.40 Å", "Co": "8 Sc (2 at 2.58, 2 at 2.63 and 4 at 2.69 Å) and 2 Co at 2.82 Å", "Ni": "8 Sc at 2.63 to 2.87 Å"}, "shortest_distances_of_other_pairs_Å": {"Co–Ni": 3.83}, "lowest_mixture_of_other_formulas": [{"formula": "Sc4Co3Ni", "space_group": "P4/mmm", "share_of_atoms": 0.444, "formation_energy_eV_per_atom": -0.351, "structure_is_from": "Alexandria"}, {"formula": "Sc3Ni", "space_group": "Pnma", "share_of_atoms": 0.444, "formation_energy_eV_per_atom": -0.257, "structure_is_by_analogy": true}, {"formula": "Sc", "share_of_atoms": 0.111}], "energy_above_that_mixture_meV_per_atom": 67}, "notes_on_the_results": {"notes": ["In a separate calculation of its elastic constants at 0 K, a strain lowered the structure's energy, so it came out mechanically unstable. These values are for it undistorted."]}, "run_times": {"relaxation_and_ground_state": ["The learned potential PET-OMat, first guess at the structure, which DFT may not use (12 atoms): 8 s on 4 vCPUs (AMD EPYC).", "r²SCAN single point, 2 runs (12 atoms): 19 s (175 k-points, light settings) and 30 s (40 k-points, spin-polarised) on 4 vCPUs (AMD EPYC).", "r²SCAN single point, 17 runs (spin-polarised): from 12 s (12 atoms, 180 k-points, light settings) to 81 s (24 atoms, 192 k-points) on 16 vCPUs (AMD EPYC), summing to 9.2 min.", "r²SCAN relaxation, 2 runs (spin-polarised): 46 s (12 atoms, 175 k-points, 6 steps) and 54 s (24 atoms, 80 k-points, 4 steps) on 16 vCPUs (AMD EPYC).", "r²SCAN single point with band energies (24 atoms, 192 k-points, bands at 167 k-points, spin-polarised): 1.9 min on 16 vCPUs (AMD EPYC).", "Together these used 3.5 vCPU-hours."]}}